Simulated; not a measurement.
{"formula": "C4H4O4", "space_group": "Pc", "property": "band gap", "method": {"name": "HSE06, without phonons or spin–orbit coupling, but for the values that name the coupling", "program": "dft", "known_error": "In our tests on crystals of molecules or rare-gas atoms, HSE06's gap was 2 to 4.6 eV narrower than our G₀W₀'s and 3.8 narrower than one measured band gap, though 0.3 above one edge of absorption."}, "notes": ["Coordinates of k are in the reciprocal axes of the conventional cell."], "structure": {"cell": {"a": 3.523, "b": 7.389, "c": 8.367, "beta": 99.68}, "sites": [["C", "2a", 0, 0.0276, 0], ["C", "2a", 0.0904, 0.3648, 0.0477], ["C", "2a", 0.1579, 0.1909, 0.0888], ["C", "2a", 0.8434, 0.4484, 0.906], ["H", "2a", 0.0116, 0.231, 0.5074], ["H", "2a", 0.2376, 0.4655, 0.1301], ["H", "2a", 0.3534, 0.1634, 0.201], ["H", "2a", 0.6974, 0.2139, 0.8119], ["O", "2a", 0.1319, 0.1222, 0.5711], ["O", "2a", 0.6625, 0.35, 0.7875], ["O", "2a", 0.7658, 0.0291, 0.8719], ["O", "2a", 0.8057, 0.3857, 0.3991]], "relaxed_in": "r²SCAN+rVV10", "starting_structure": "a measured one from the Crystallography Open Database"}, "values": {"band_gap_eV": 4.33, "gap_type": "indirect", "valence_top_at": "Γ", "conduction_bottom_at": "zone-boundary point k = (0.5, 0.5, 0)", "least_direct_gap_eV": 4.58, "least_direct_gap_at": "zone-boundary point k = (0.5, 0, 0)", "band_gap_with_spin_orbit_eV": 4.33}, "ground_state": {"method": "r²SCAN+rVV10", "program": "dft", "energy_above_hull_meV_per_atom": 174, "band_gap_eV": 3.15, "magnetic_order": "none"}, "notes_on_the_results": {"notes": ["Spin–orbit coupling doesn't change the gap in r²SCAN on this structure, and so is taken not to change HSE06's.", "The remaining notes are on the crystal's structure and ground state.", "Its volume ends 7% smaller than in the measured structure from which it began. The calculation leaves out thermal and zero-point expansion."]}, "run_times": {"this_property": ["HSE06 single point with band energies (24 atoms, 36 k-points, bands at 8 k-points): 19 s on 16 vCPUs (AMD EPYC).", "r²SCAN single point (24 atoms, 40 k-points): 8 s on 4 vCPUs (AMD EPYC).", "r²SCAN single point (24 atoms, 180 k-points): 9 s on 16 vCPUs (AMD EPYC).", "r²SCAN single point with band energies, 2 runs (24 atoms, 40 k-points): 7 s (bands at 45 k-points) and 12 s (bands at 101 k-points) on 16 vCPUs (AMD EPYC).", "r²SCAN single point with band energies (24 atoms, 40 k-points, bands at 20 k-points): 9 s on 4 vCPUs (AMD EPYC).", "r²SCAN+SOC single point with band energies (24 atoms, 40 k-points, with a search for the band edges over many further k-points): 31 s on 16 vCPUs (AMD EPYC).", "Together these used 22 vCPU-minutes.", "Of these, the runs added for a study of the band edges with spin–orbit coupling (methods run: r²SCAN, r²SCAN+SOC) used 17 vCPU-minutes.", "A calculation may also rest on runs that weren't added for it."]}}